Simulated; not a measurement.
{"formula": "BeCN2", "space_group": "I-4m2", "property": "point defect", "of": {"defect": "N vacancy"}, "method": {"name": "DD-RSH-CAM supercell at one k-point, with the atoms held where r²SCAN left them after a search in PBEsol, and corrected for its size", "program": "VASP 6.6.1, with our DFT code for the band gap and the permittivities, and pydefect 0.10.1 for the correction", "known_error": "Seven anion vacancies' levels were 0.2 eV from measured ones on average."}, "notes": ["Charges from +3 to −3 were calculated, in a supercell of 80 atoms whose images lie 9.5 Å apart. There, at one mean-value k-point, away from Γ, VASP relaxed 13 defect structures with PBEsol, and then, with r²SCAN, the best at each charge that the defect held. A relaxation stops, often at its first step in the second functional, once it is predicted to gain under 4 meV more in the first or 8 meV in the second, and that gain is counted. One that runs out of steps may have up to 50 meV left. The size correction (after Kumagai and Oba) uses a static permittivity of 4.4 to 10.4 by axis.", "The remaining notes are on the crystal's structure and ground state.", "The gap in r²SCAN is typically 20 to 30% too narrow, by our tests."], "caution": "Some of these results are doubtful; see the notes after them.", "structure": {"cell": {"a": 2.97, "c": 8.571}, "sites": [["Be", "2a", 0, 0, 0], ["C", "2c", 0, 0.5, 0.25], ["N", "4f", 0, 0.5, 0.1076]], "relaxed_in": "r²SCAN", "starting_structure": "a calculated one from the Alexandria database"}, "values": {"host_band_gap_eV": 6.46, "stable_charges": [1, -2, -3], "further_charges_may_be_stable": true, "transition_levels": [{"charges": "+1/-2", "above_valence_band_eV": 4.5, "below_conduction_band_eV": 1.96}, {"charges": "-2/-3", "above_valence_band_eV": 5.77, "below_conduction_band_eV": 0.69}]}, "ground_state": {"method": "r²SCAN", "program": "our DFT code", "energy_above_hull_meV_per_atom": 57, "magnetic_order": "none"}, "notes_on_the_results": {"notes": ["VASP then ran DD-RSH-CAM on five of the defect's structures and on the perfect cell, with the atoms held. Those are the states that were stable in r²SCAN or might become so, and the hybrid hasn't tested any other charge. The valence-band top is the perfect cell's highest level, moved by r²SCAN's step from its k-point to the true top, and the gap of 6.5 eV is DD-RSH-CAM's by our DFT code. DD-RSH-CAM's share of exact exchange falls from 100% at short range to 29% at long range, which is the inverse of the crystal's electronic permittivity, and is half way between at 0.3 Å.", "As the Fermi level rises through the gap, the defect's charge goes from +1 to −2, then −3. (+1/−2) lies 4.50 eV above the valence-band top and 1.96 eV below the conduction-band bottom. It takes more than one electron at once (negative U), and there the charge 0 lies 0.00 eV higher and −1 lies 0.44 eV higher. (−2/−3) lies 5.77 eV above the valence-band top and 0.69 eV below the conduction-band bottom.", "Counting from the valence-band top, the study from r²SCAN's energies, in HSE06's gap of 5.0 eV, has (+1/0) at 3.39 eV; (0/−2) at 3.74 eV; (−2/−3) at 4.84 eV. That puts (+1/0) 1.62 eV, (0/−2) 1.27 eV and (−2/−3) 0.17 eV below HSE06's conduction-band bottom.", "At a charge of +1, its nearest C (at first 1.22 Å away) moves about 0.3 Å inwards. At a charge of −2, with one unpaired electron and 54% of the atoms' spin on one N, its nearest C (at first 1.22 Å away) moves about 0.05 Å inwards. At a charge of −3, its nearest C (at first 1.22 Å away) moves about 0.15 Å inwards.", "At a charge of +1, DD-RSH-CAM leaves a force of 1.4 eV/Å, net of any in the perfect cell, on an atom, so that state might gain up to some tenths of an eV by relaxing.", "In the study in r²SCAN, the last electron at a charge of −3 is bound hardly more deeply, if at all, than one that traps itself in the perfect crystal, which gains perhaps 0.74 eV with its self-interaction avoided. So it may belong or pass to the host, and that charge may not be stable.", "The remaining notes are on the crystal's structure and ground state.", "The crystal lies 57 meV per atom above another structure of this formula, one from our own calculations in space group Cmc2_1."]}, "run_times": {"this_property": ["Our DFT code, r²SCAN DFPT permittivity and Born charges with their ground state (4 atoms, 243 k-points, further k-points of its own for the field's response): 7 s on 4 vCPUs (AMD EPYC).", "Our DFT code, RPA@r²SCAN dielectric matrix at one q-point with its ground state (4 atoms, 9 k-points, 339 empty bands, 150 eV screening cutoff): 4 s on 4 vCPUs (Intel Xeon).", "Our DFT code, DD-RSH-CAM single point (4 atoms, 147 k-points): 45 s on 16 vCPUs (Intel Xeon).", "Our DFT code, DD-RSH-CAM's screened stand-in single point with band energies (4 atoms, 147 k-points, bands at 4 k-points): 46 s on 16 vCPUs (Intel Xeon).", "Our DFT code, r²SCAN single point (4 atoms, 243 k-points): 4 s on 4 vCPUs (AMD EPYC).", "Our DFT code, HSE06 single point with band energies (4 atoms, 147 k-points, bands at 4 k-points): 41 s on 16 vCPUs (AMD EPYC).", "Our DFT code, r²SCAN single point with band energies (4 atoms, 512 k-points, bands at 4 k-points): 4 s on 4 vCPUs (AMD EPYC).", "Our DFT code, r²SCAN DFPT Γ-point phonons, permittivity and Born charges with their ground state (4 atoms, 243 k-points, further k-points of its own for the field's response): 11 s on 4 vCPUs (AMD EPYC).", "pydefect, finite-size charge corrections, 18 runs: 2 to 8 s each on 4 vCPUs (AMD EPYC), summing to 64 s.", "Its runs, timed or not, include those on the perfect crystal, and the semilocal search for the defect's structures."]}}